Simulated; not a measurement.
{"formula": "SrInSnBi", "space_group": "Pmmm", "property": "electric field gradients and quadrupole couplings", "method": {"name": "r²SCAN+rVV10", "program": "dft", "known_error": "In our tests on 74 crystals, 83 quadrupole couplings of various elements lay typically 10% from the measured ones, and within 25% four times in five, though small ones can be far off."}, "notes": ["The gradients are for atoms at rest. Vzz is the tensor's principal value of largest size. A coupling is the size of eQVzz/h, for the isotope's tabulated quadrupole moment Q (Stone, IAEA, INDC(NDS)-0833, 2021, and for Bi arXiv:2503.19488). The gradients are calculated with harder PAW data than usual, which can change the gradients at elements other than Bi by about a tenth.", "Spin–orbit coupling is left out, which can move the gradients at and beside In, Sn and Bi. In our tests it moved some heavy elements' by next to nothing, and Bi's in Bi₂Se₃ by over half."], "caution": "Some of these results are doubtful; see the notes after them.", "structure": {"cell": {"a": 4.821, "b": 4.889, "c": 4.976}, "sites": [["Sr", "1a", 0, 0, 0], ["In", "1d", 0.5, 0, 0.5], ["Sn", "1g", 0, 0.5, 0.5], ["Bi", "1f", 0.5, 0.5, 0]], "relaxed_in": "r²SCAN+rVV10", "starting_structure": "a calculated one from the Alexandria database"}, "values": {"sites": {"Sr": {"Vzz_1e21_V_per_m2": -0.68, "asymmetry": 0.22, "isotope": "87Sr", "quadrupole_coupling_size_MHz": 5.02, "highest_NQR_line_MHz": 0.833}, "In": {"Vzz_1e21_V_per_m2": -6.68, "asymmetry": 0.62, "isotope": "115In", "quadrupole_coupling_size_MHz": 125, "highest_NQR_line_MHz": 20.1}, "Sn": {"Vzz_1e21_V_per_m2": -17.9, "asymmetry": 0.83}, "Bi": {"Vzz_1e21_V_per_m2": 49.3, "asymmetry": 0.49, "Vzz_axis": "along c", "isotope": "209Bi", "quadrupole_coupling_size_MHz": 503, "highest_NQR_line_MHz": 82.1}}}, "ground_state": {"method": "r²SCAN+rVV10", "program": "dft", "energy_above_hull_meV_per_atom": 79, "magnetic_order": "none"}, "notes_on_the_results": {"notes": ["By Löwdin's projections, Bi's p orbital along the axis of Vzz holds 0.94 electrons, and the two across it 1.14 each on average. These counts move charge from anions to cations, so they compare only between sites with like neighbours, and to about 0.03 electron. In our tests an imbalance of under 0.2 electron followed the gradient poorly.", "At Sr, In and Sn, a coarser mesh of k-points may change the gradient by up to a quarter, or by 0.04 × 10²¹ V/m² where it is small.", "Where the asymmetry is near 1, Vzz's sign and axis say little."]}, "run_times": {"this_property": ["r²SCAN+rVV10 single point with electric field gradients, 2 runs (4 atoms, 800 eV cutoff): 33 s (3,380 k-points) and 67 s (8,670 k-points) on 16 vCPUs (AMD EPYC).", "r²SCAN+rVV10 single point (4 atoms, 1,800 k-points): 12 s on 16 vCPUs (AMD EPYC).", "Together these used 30 vCPU-minutes."]}}